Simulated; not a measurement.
{"stack_from_the_bottom_up": "Cu(111) | 7 atomic planes of N-terminated rock-salt TaN(111) | Cu(111)", "subject": "The electrical resistance and the adhesion of a thin crystalline layer between two conductors, as at the floor of a via in a chip's wiring.", "series": ["Conductors on both sides of 7 atomic planes of N-terminated rock-salt TaN(111) (what changes is the conductor, and with it the match of the lattices)", "Liners between two crystals of Cu(111) (what changes is the liner, which is one sheet, a film of about 1 nm, or a few such films)"], "method": {"structure": "Plane-wave PAW r²SCAN in our DFT code, at 0 K, with a smooth cutoff centred on 510 eV and no spin–orbit coupling. The slab has 193 atoms and 73 Å², with vacuum beyond it and a dipole correction. Its crystals share one plane lattice, at which each bulk was relaxed along the normal. Each lead's outer planes keep that bulk's spacing, and the upper ones move as one block. The rest was relaxed with 12 k-points in the plane and 0.2 eV of Gaussian smearing, without spin.", "search": "The search had two stages. In the first, the learned potentials PET-MAD-XS and PET-MAD tried 360 relaxations and short anneals. Those varied each crystal's translation and twin, and the number of each lead's atoms at its face (by whole formula units), which come from or go to its bulk. They kept only unmixed forms whose crystals stayed near their sites beneath their outermost atoms, of which r²SCAN relaxed 6. But this face of TaN can rebuild, so in the second stage it relaxed 15 starts that were made by a fixed rule. Under a perfect face of the conductor, one Ta atom of the outer plane, or about a third, two thirds or all of them, were lifted 1.9 Å, through the N plane. In another start that N plane was slipped sideways. Each was done at both of the film's faces. One more Ta was lifted in the first stage's lowest form, and in the second's for as long as that gained. A face that then had several out was tried with one fewer and with none. A slip that ended low was tried with the first stage's other counts of atoms too. On the relaxations' k-points the second stage's lowest ended 0.92 J/m² (67% of the least work that is given) under the first's, and the lowest on finer k-points is given. Each of those starts had one translation and twin, so a lower form may well exist, and no barrier to rebuilding was calculated. The quoted tests of the search, the relaxed depth and the occupations don't cover a rebuilt form such as this one. The faces' cuts, their orientation and the repeat were chosen, and no deeper mixing or reaction was tried.", "resistance": "Landauer transmission at zero bias between two semi-infinite perfect crystals, from plane-wave PAW DFT in our DFT code, in r²SCAN, PBEsol and LAK (the meta-GGA of Lebeda, Aschebrock and Kümmel), all on one structure. The junction's potential comes from a slab of 323 atoms, with about 15 Å or more of each crystal, k-points that span 38 Å or more, a Gaussian smearing of 0.1 eV and no search for lower electronic states. Each crystal's potential comes from a bulk run of its own. The plane waves fade out smoothly around 510 eV in r²SCAN, 480 eV in PBEsol and 570 eV in LAK. The conductance per area, G, is averaged over the electrons' energies at 300 K, with the atoms at rest, and is summed over 74 inequivalent k-points in r²SCAN, on a fixed mesh of 12×12. With G₁ and G₂ the perfect crystals' ballistic conductances, the specific resistance is 1/G − (1/G₁ + 1/G₂)/2, a formula that takes the arriving electrons' directions to be randomised. 1 fΩ m² is 10⁻¹⁵ Ω m².", "adhesion": "The work of adhesion parts two materials. A bare lead is left with a perfect, pure face, for which any atoms come from or go to its bulk, and a film stays on its other side. The film's lower face was relaxed bare both from its form in the stack and with its outer three planes put back on their sites. The first ended 0.58 J/m² (41% of that work) higher, and the second is used. The film's upper face was relaxed bare both from its form in the stack and with its outer three planes put back on their sites. The first ended 0.57 J/m² (41% of that work) higher, and the second is used. Each half keeps the stack's plane lattice, and was shaken and relaxed by r²SCAN, with no search for reconstructions. The energies are single points with 24 k-points and 0.15 eV of smearing, extrapolated to none, each with a search for lower electronic states, which tries other magnetic orders in r²SCAN only. PBEsol and RPBE use r²SCAN's structures, scaled evenly to their own mean volume of the two leads."}, "checks_and_errors": {"resistance": "This method missed its lab check. On sharp joins of 27 pairs of elemental metals, the main method differed from the resistances measured in cold, mostly sputtered multilayers by a factor of 1.8 on average, with 16 too high, and several off by over threefold. A magnet counted by a quarter of the sum of its two spins' resistances. Without the 4 pairs that mix most in those samples the mean factor was 1.6. Where two pairs' measurements differ by over 75%, it ordered them rightly 83% of the time. Through a layer of h-BN it was many orders of magnitude under the one measurement, whose transferred sheet may not have been in clean contact. We found no usable measurement for a conducting liner, a residue or a compound's join. As a second code, SIESTA with TBtrans repeated 88 of our smaller junctions in PBEsol, on the same structures and by the same formula. Of those, 53 had a liner or residue, and 81 were drawn at random. It gave no result on 2 more. It hadn't finished 2 more. Our DFT code's whole resistance differed from SIESTA's by a median 1.9%, and by at most 17%.", "adhesion": "Works of adhesion missed our lab check, on 12 similar pairs, nearly all with Cu. Clean cells at 0 K differed from the measurements, most of which were made hot, by 99% of their size on average (10 too high).", "our_tests_of_these_stacks": "In 12 stacks, longer leads with refined k-points moved the resistance by under 4%, but by 9% through graphene. In eight, denser k-points moved the work by under 1%. Relaxing 4 Å more of each lead moved the work by up to 3%, and the resistance by up to 4% in six joins and by 5, 9 and 21% through three crystalline films. In 11 such stacks drawn at random, a search of twice the effort from another seed found a form over 0.01 J/m² lower once, by 0.08 J/m². The match matters more: Mo(001) | TiN(001) | Mo(001) had about three times the resistance and twice the adhesion with Mo[100] along TiN[110], atom for atom, as with their cube axes aligned, at 8:9 cells.", "limits": "The film has no vacancies or grain boundaries, and its atoms are at rest, so it lacks a real film's own resistivity, and its resistance needn't rise with its thickness. A real liner is often amorphous, off its formula or oxidised. A small repeat has no widely spaced misfit dislocations, and fixes the crystals' orientation and strain. Against most of our conductors the main method rebuilds this face of TaN, which can raise the resistance severalfold or more, while PBEsol often prefers it whole. A real interface needn't reach its lowest form, so the values are only a rough guide to one."}, "layers_in_r²SCAN": {"lower Cu": {"crystal": "fcc", "surface_cells": 13, "principal_strains_in_the_plane_percent": [0.8, 0.8], "strain_along_the_normal_percent": -0.5}, "TaN": {"crystal": "rock salt", "surface_cells": 9, "principal_strains_in_the_plane_percent": [-1.5, -1.5], "height_from_its_lowest_atom_to_its_highest_A": 8.76, "mean_and_largest_distance_of_an_atom_from_its_crystal's_site_A": [0.34, 1.78], "least_angle_between_its_closest_rows_of_metal_atoms_and_those_of_the_crystal_below_deg": 14}, "upper Cu": {"crystal": "fcc", "surface_cells": 13, "principal_strains_in_the_plane_percent": [0.8, 0.8], "strain_along_the_normal_percent": -0.5, "least_angle_between_its_closest_rows_of_metal_atoms_and_those_of_the_crystal_below_deg": 14, "orientation": "the lower lead's"}, "atoms_added_to_the_lower_and_the_upper_lead's_perfect_face": [0, 0]}, "resistance": {"by_method": {"r²SCAN": {"specific_resistance_fOhm_m2": 22.6, "conductance_per_fOhm_m2": 0.0425, "perfect_crystal's_ballistic_conductance_per_fOhm_m2": 1.11, "percent_of_channels_reflected": 96.2, "change_in_the_resistance_on_every_other_k_point_percent": 2.1}, "PBEsol": {"specific_resistance_fOhm_m2": 15.2, "conductance_per_fOhm_m2": 0.06216, "perfect_crystal's_ballistic_conductance_per_fOhm_m2": 1.11, "percent_of_channels_reflected": 94.4, "change_in_the_resistance_on_every_other_k_point_percent": 1.8}, "LAK": {"specific_resistance_fOhm_m2": 30.4, "conductance_per_fOhm_m2": 0.03193, "perfect_crystal's_ballistic_conductance_per_fOhm_m2": 1.11, "percent_of_channels_reflected": 97.1, "change_in_the_resistance_on_every_other_k_point_percent": 2.4}}, "range_across_methods_as_percent_of_their_mean": 67.0, "what_it_adds_to_a_via_of_10_by_10_nm_in_r²SCAN_ohm": 226}, "adhesion": {"lower Cu | TaN": {"work_of_adhesion_J_m2": {"r²SCAN": 1.42, "PBEsol": 1.23, "RPBE": 0.74}, "work_functions_of_the_parted_faces_in_r²SCAN_eV": {"lower half": 4.82, "upper half": 5.45}}, "TaN | upper Cu": {"work_of_adhesion_J_m2": {"r²SCAN": 1.38, "PBEsol": 1.25, "RPBE": 0.7}, "work_functions_of_the_parted_faces_in_r²SCAN_eV": {"lower half": 5.42, "upper half": 4.82}}}, "other_low_forms": [{"r²SCAN_energy_over_the_given_form_J_m2": 0.026, "r²SCAN_specific_resistance_fOhm_m2": 5.28, "notes": ["At the TaN's face with the lower Cu, 3 of the outer plane's 9 Ta atoms in a repeat lie 1.7 to 1.8 Å out from their sites, beyond the outer N plane's mean height.", "At the TaN's face with the upper Cu, 3 of the outer plane's 9 Ta atoms in a repeat lie 1.8 Å out from their sites, beyond the outer N plane's mean height."]}, {"r²SCAN_energy_over_the_given_form_J_m2": 1.012, "PBEsol_single_point_energy_over_the_given_form_J_m2": 0.204, "RPBE_single_point_energy_over_the_given_form_J_m2": 0.967, "atoms_added_to_the_lower_and_the_upper_lead's_perfect_face": [-4, 0], "r²SCAN_specific_resistance_fOhm_m2": 5.77, "notes": ["It's the lowest relaxed form whose crystals are whole, and rebuilt ones that aren't listed may lie under it."]}, {"r²SCAN_energy_over_the_given_form_J_m2": 1.032, "atoms_added_to_the_lower_and_the_upper_lead's_perfect_face": [0, -2], "r²SCAN_specific_resistance_fOhm_m2": 5.3, "notes": ["Its crystals are whole."]}], "bonds_and_charges_in_r²SCAN": {"lower Cu | TaN": {"their_ranges_of_heights_A": [0.17, 0.83], "pairs_of_the_two_materials": {"Cu-N": {"shortest_A": 3.0}, "Cu-Ta": {"shortest_A": 2.54, "within_3.32_A": {"per_nm2": 20.5, "mean_A": 2.93}}}, "atoms_at_the_interface": {"lower Cu": {"Cu": {"atoms": 13, "mean_bader_charge_e": -0.11}}, "TaN": {"N": {"atoms": 9, "mean_bader_charge_e": -1.57}, "Ta": {"atoms": 4, "mean_bader_charge_e": 2.2}}}}, "TaN | upper Cu": {"their_ranges_of_heights_A": [0.76, 0.16], "pairs_of_the_two_materials": {"N-Cu": {"shortest_A": 3.0}, "Ta-Cu": {"shortest_A": 2.55, "within_3.32_A": {"per_nm2": 16.4, "mean_A": 2.96}}}, "atoms_at_the_interface": {"TaN": {"Ta": {"atoms": 3, "mean_bader_charge_e": 2.24}, "N": {"atoms": 9, "mean_bader_charge_e": -1.57}}, "upper Cu": {"Cu": {"atoms": 13, "mean_bader_charge_e": -0.08}}}}, "the leads' deeper relaxed planes": {"lower Cu": {"Cu": {"atoms": 26, "mean_bader_charge_e": 0.0}}, "upper Cu": {"Cu": {"atoms": 26, "mean_bader_charge_e": 0.01}}}, "net_bader_charge_e_per_nm2": {"lower Cu": -2.0, "TaN": 3.1, "upper Cu": -1.2}}, "notes": ["In r²SCAN a form that is only 0.026 J/m² higher has 0.23 times this resistance, so the value hangs on which of them forms.", "In r²SCAN its transmission changes by a factor of 1.6 within 0.1 eV of the Fermi level, so its resistance may be sensitive to the smearing and the functional.", "At the TaN's face with the lower Cu, 4 of the outer plane's 9 Ta atoms in a repeat lie 1.8 Å out from their sites, beyond the outer N plane's mean height. So that face is N-terminated only as it was cut. Beneath that N plane, one level of the TaN is crossed by only 15 Ta–N bonds under 2.6 Å, for the crystal's 27.", "At the TaN's face with the upper Cu, 3 of the outer plane's 9 Ta atoms in a repeat lie 1.7 to 1.8 Å out from their sites, beyond the outer N plane's mean height. So that face is N-terminated only as it was cut.", "The TaN is partly rebuilt, with its atoms 0.3 Å from its crystal's sites on average, and up to 1.8 Å.", "Its work is counted to the lower of two forms of the bare TaN, rebuilt or as cut, and so needn't be that of a quick cleavage. No cut within the TaN was tried, though one through its thinned Ta plane may well be weaker.", "The TaN's first layer, whose spacing and charges are given, takes in any Ta that lies as far out as some of its N."], "structure": {"about": "The relaxed slab. Its first 26 atoms and its next 26 are perfect crystal, which the lower and the upper lead continue.", "cell_A": [[9.1866, 0.0, 0.0], [-4.5933, 7.9558, 0.0], [0.0, 0.0, 41.0]], "atoms_A": [["Cu", 3.798, 6.334, 7.006], ["Cu", 7.685, 0.826, 7.006], ["Cu", 6.978, 3.274, 7.006], ["Cu", -2.915, 5.722, 7.006], ["Cu", 0.972, 0.214, 7.006], ["Cu", 0.265, 2.662, 7.006], ["Cu", -0.442, 5.11, 7.006], ["Cu", -1.148, 7.558, 7.006], ["Cu", 2.738, 2.05, 7.006], ["Cu", 2.032, 4.498, 7.006], ["Cu", 1.325, 6.946, 7.006], ["Cu", 5.212, 1.438, 7.006], ["Cu", 4.505, 3.886, 7.006], ["Cu", 2.738, 7.354, 4.952], ["Cu", 6.625, 1.846, 4.952], ["Cu", 5.918, 4.294, 4.952], ["Cu", 5.212, 6.742, 4.952], ["Cu", -0.088, 1.234, 4.952], ["Cu", -0.795, 3.682, 4.952], ["Cu", -1.502, 6.13, 4.952], ["Cu", 2.385, 0.622, 4.952], ["Cu", 1.678, 3.07, 4.952], ["Cu", 0.972, 5.518, 4.952], ["Cu", 4.858, 0.01, 4.952], ["Cu", 4.152, 2.458, 4.952], ["Cu", 3.445, 4.906, 4.952], ["Cu", 2.785, 3.923, 32.712], ["Cu", 2.078, 6.371, 32.712], ["Cu", 5.965, 0.863, 32.712], ["Cu", 5.258, 3.311, 32.712], ["Cu", 4.552, 5.759, 32.712], ["Cu", 8.438, 0.251, 32.712], ["Cu", -1.455, 2.699, 32.712], ["Cu", -2.162, 5.147, 32.712], ["Cu", -2.868, 7.595, 32.712], ["Cu", 1.018, 2.087, 32.712], ["Cu", 0.312, 4.535, 32.712], ["Cu", -0.395, 6.983, 32.712], ["Cu", 3.492, 1.475, 32.712], ["Cu", 3.845, 2.903, 34.765], ["Cu", 3.138, 5.351, 34.765], ["Cu", 2.432, 7.799, 34.765], ["Cu", 6.318, 2.291, 34.765], ["Cu", 5.612, 4.739, 34.765], ["Cu", 4.905, 7.187, 34.765], ["Cu", -0.395, 1.679, 34.765], ["Cu", -1.102, 4.127, 34.765], ["Cu", -1.808, 6.575, 34.765], ["Cu", 2.078, 1.067, 34.765], ["Cu", 1.372, 3.515, 34.765], ["Cu", 0.665, 5.963, 34.765], ["Cu", 4.552, 0.455, 34.765], ["N", 4.212, 0.667, 16.314], ["N", 1.138, 0.693, 16.149], ["N", 7.166, 0.716, 16.151], ["N", 5.599, 3.392, 16.269], ["N", 2.595, 3.227, 16.275], ["N", -0.467, 3.329, 16.305], ["N", -1.961, 5.96, 16.285], ["N", 4.104, 5.914, 16.184], ["N", 1.064, 5.974, 16.271], ["Ta", 1.197, 7.738, 17.484], ["Ta", -1.858, 7.711, 15.501], ["Ta", 4.138, 7.738, 15.483], ["Ta", 7.131, 2.567, 15.495], ["Ta", 4.143, 2.421, 17.231], ["Ta", 0.985, 2.385, 17.442], ["Ta", -0.439, 5.095, 17.3], ["Ta", 5.616, 5.231, 17.47], ["Ta", 2.519, 4.982, 15.497], ["N", 5.727, 1.58, 18.534], ["N", 2.616, 1.624, 18.675], ["N", -0.366, 1.564, 18.756], ["N", -2.01, 4.296, 18.675], ["N", 4.204, 4.168, 18.695], ["N", 1.087, 4.185, 18.534], ["N", -0.369, 6.809, 18.693], ["N", -3.501, 6.892, 18.586], ["N", 2.591, 6.902, 18.742], ["Ta", 7.257, 0.82, 19.835], ["Ta", 4.187, 0.664, 19.893], ["Ta", 1.196, 0.492, 19.865], ["Ta", -0.445, 3.403, 19.933], ["Ta", 5.79, 3.164, 19.88], ["Ta", 2.561, 3.455, 19.891], ["Ta", 1.179, 5.806, 19.923], ["Ta", -1.99, 6.091, 19.925], ["Ta", 4.129, 6.016, 19.897], ["N", 7.198, 2.454, 21.238], ["N", 4.134, 2.505, 21.097], ["N", 1.146, 2.403, 21.082], ["N", -0.439, 5.151, 21.174], ["N", 5.748, 5.047, 21.074], ["N", 2.601, 5.103, 21.259], ["N", 1.147, 7.698, 21.087], ["N", -1.985, 7.789, 21.241], ["N", 4.152, 7.808, 21.116], ["Ta", -0.418, 1.632, 22.356], ["Ta", 5.728, 1.589, 24.232], ["Ta", 2.656, 1.607, 22.513], ["Ta", 1.116, 4.27, 24.226], ["Ta", -1.967, 4.244, 22.49], ["Ta", 4.186, 4.309, 22.368], ["Ta", 2.623, 6.899, 22.465], ["Ta", -0.447, 6.917, 22.357], ["Ta", -3.467, 6.924, 24.238], ["N", -0.42, 3.354, 23.483], ["N", 5.69, 3.383, 23.547], ["N", 2.662, 3.352, 23.518], ["N", 1.118, 6.063, 23.538], ["N", -1.939, 5.99, 23.531], ["N", 4.185, 6.018, 23.487], ["N", 7.267, 0.694, 23.489], ["N", 4.168, 0.715, 23.496], ["N", 1.113, 0.752, 23.504], ["Cu", 6.951, 3.271, 13.061], ["Cu", -2.898, 5.739, 13.226], ["Cu", 0.975, 0.185, 13.199], ["Cu", 0.224, 2.666, 13.217], ["Cu", -0.451, 5.102, 13.184], ["Cu", -1.143, 7.572, 13.066], ["Cu", 2.721, 2.044, 13.164], ["Cu", 2.028, 4.466, 13.059], ["Cu", 1.32, 6.905, 13.226], ["Cu", 5.208, 1.426, 13.161], ["Cu", 4.502, 3.886, 13.168], ["Cu", 3.761, 6.318, 13.202], ["Cu", 7.682, 0.84, 13.196], ["Cu", 5.904, 4.315, 11.105], ["Cu", 5.203, 6.734, 11.121], ["Cu", -0.091, 1.229, 11.121], ["Cu", -0.789, 3.683, 11.094], ["Cu", -1.511, 6.115, 11.097], ["Cu", 2.365, 0.629, 11.077], ["Cu", 1.655, 3.047, 11.098], ["Cu", 0.958, 5.525, 11.096], ["Cu", 4.877, 0.002, 11.106], ["Cu", 4.145, 2.456, 11.119], ["Cu", 3.455, 4.908, 11.074], ["Cu", 2.731, 7.353, 11.12], ["Cu", 6.619, 1.827, 11.071], ["Cu", 4.858, 5.312, 9.039], ["Cu", 4.147, 7.756, 9.064], ["Cu", -1.148, 2.247, 9.054], ["Cu", -1.859, 4.695, 9.05], ["Cu", -2.568, 7.142, 9.056], ["Cu", 1.315, 1.637, 9.038], ["Cu", 0.616, 4.087, 9.049], ["Cu", -0.096, 6.535, 9.049], ["Cu", 3.801, 1.025, 9.057], ["Cu", 3.085, 3.465, 9.056], ["Cu", 2.38, 5.923, 9.054], ["Cu", 6.269, 0.407, 9.04], ["Cu", 5.556, 2.867, 9.056], ["Cu", -0.388, 6.989, 26.56], ["Cu", 3.529, 1.455, 26.531], ["Cu", 2.777, 3.912, 26.538], ["Cu", 2.05, 6.355, 26.514], ["Cu", 5.982, 0.891, 26.672], ["Cu", 5.285, 3.311, 26.518], ["Cu", 4.551, 5.781, 26.544], ["Cu", 8.43, 0.242, 26.539], ["Cu", -1.45, 2.715, 26.543], ["Cu", -2.152, 5.192, 26.512], ["Cu", -2.893, 7.599, 26.663], ["Cu", 1.039, 2.086, 26.549], ["Cu", 0.333, 4.507, 26.664], ["Cu", 0.669, 5.974, 28.63], ["Cu", 4.546, 0.449, 28.64], ["Cu", 3.858, 2.905, 28.58], ["Cu", 3.138, 5.346, 28.585], ["Cu", 2.437, 7.78, 28.614], ["Cu", 6.335, 2.314, 28.653], ["Cu", 5.613, 4.742, 28.579], ["Cu", 4.885, 7.19, 28.658], ["Cu", -0.393, 1.678, 28.589], ["Cu", -1.114, 4.136, 28.612], ["Cu", -1.795, 6.569, 28.632], ["Cu", 2.095, 1.078, 28.616], ["Cu", 1.386, 3.494, 28.66], ["Cu", 1.731, 4.947, 30.662], ["Cu", 1.022, 7.395, 30.676], ["Cu", 4.905, 1.89, 30.661], ["Cu", 4.201, 4.334, 30.648], ["Cu", 3.486, 6.773, 30.675], ["Cu", 7.386, 1.269, 30.663], ["Cu", 6.67, 3.733, 30.673], ["Cu", -3.221, 6.165, 30.66], ["Cu", 0.668, 0.671, 30.665], ["Cu", -0.048, 3.106, 30.664], ["Cu", -0.744, 5.556, 30.674], ["Cu", 3.137, 0.048, 30.675], ["Cu", 2.447, 2.495, 30.675]]}, "run_times": ["r²SCAN relaxation of a bulk crystal, in our DFT code, 2 runs (1 to 2 atoms): 4 to 6 s each on 8 vCPUs (AMD EPYC).", "r²SCAN relaxation of the bulk crystals on their common plane lattice, in our DFT code (2 atoms): 36 s on 8 vCPUs (AMD EPYC).", "search for the stack's forms with the learned potentials PET-MAD-XS and PET-MAD, 2 runs (193 atoms): 943 to 1,219 s each on 16 vCPUs (AMD EPYC).", "r²SCAN relaxation of the stack, in our DFT code, 6 runs (189 to 193 atoms): 81 to 155 s each on one H200.", "r²SCAN single point of a strained bulk crystal, in our DFT code (1 atoms): 18 s on 8 vCPUs (AMD EPYC).", "r²SCAN relaxation of the stack, in our DFT code, which ended unfinished, 2 runs (193 atoms): 284 to 399 s each on one H100.", "r²SCAN relaxation of the stack, in our DFT code, 15 runs (189 to 193 atoms): 48 to 286 s each on one H100.", "r²SCAN single point, in our DFT code, 6 runs (128 to 193 atoms): 92 to 164 s each on one H100.", "r²SCAN relaxation of one of the parted halves, in our DFT code, 6 runs (65 to 128 atoms): 12 to 79 s each on one H100.", "r²SCAN single point, in our DFT code, 2 runs (65 atoms): 724 to 1,086 s each on 16 vCPUs (AMD EPYC, Intel Xeon).", "PBEsol relaxation of a bulk crystal, in our DFT code (1 atoms): 6 s on 8 vCPUs (AMD EPYC).", "PBEsol single point, in our DFT code, 2 runs (65 atoms): 490 to 875 s each on 16 vCPUs (Intel Xeon, Intel Xeon Platinum 8488C).", "RPBE relaxation of a bulk crystal, in our DFT code (1 atoms): 6 s on 8 vCPUs (AMD EPYC).", "RPBE single point, in our DFT code, 2 runs (65 atoms): 473 to 653 s each on 16 vCPUs (AMD EPYC, Intel Xeon 6975P-C).", "PBEsol single point, in our DFT code, 4 runs (128 to 193 atoms): 46 to 73 s each on one H100.", "RPBE single point, in our DFT code, 4 runs (128 to 193 atoms): 49 to 75 s each on one H100.", "r²SCAN transmission in our DFT code, 4 runs (319 to 323 atoms): 177 to 193 s each on one H100.", "PBEsol transmission in our DFT code (323 atoms): 159 s on one H100.", "LAK transmission in our DFT code (323 atoms): 213 s on one H100.", "PBEsol single point of a strained bulk crystal, in our DFT code (1 atoms): 11 s on 16 vCPUs (AMD EPYC).", "RPBE single point of a strained bulk crystal, in our DFT code (1 atoms): 15 s on 16 vCPUs (AMD EPYC)."]}